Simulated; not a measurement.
{"formula": "ScPO4", "space_group": "I4_1/amd", "property": "relaxed structure and ground state", "method": {"name": "LDA", "program": "dft", "in_general": "The crystal is relaxed with density functional theory in a plane-wave PAW code, using LDA, the local density approximation, with spin. DFT starts from a learned potential's guess (PET-MAD or PET-OMat) where that lies near the starting structure, and from the starting structure too where the guess goes far. A few collinear magnetic orders are tried wherever a moment survives, and the relaxation keeps the starting symmetry unless such an order lowers it. All this is at 0 K, for perfectly ordered crystals, without zero-point energy, spin–orbit coupling, a Hubbard U or long-range dispersion forces.", "caveats": ["Its PAW files were made for PBE, and in tests two programs' LDA formation energies typically differed by 0.01 eV per atom, and by 0.02 in oxides."]}, "structure": {"origin_choice": 2, "cell": {"a": 6.503, "c": 5.736}, "sites": [["Sc", "4a", 0, 0.75, 0.125], ["P", "4b", 0, 0.25, 0.375], ["O", "16h", 0, 0.0682, 0.2047]], "relaxed_in": "LDA", "starting_structure": "a measured one from the Crystallography Open Database", "before_relaxation": {"space_group": "I4_1/amd", "origin_choice": 2, "cell": {"a": 6.589, "c": 5.806}, "sites": [["Sc", "4a", 0, 0.75, 0.125], ["P", "4b", 0, 0.25, 0.375], ["O", "16h", 0, 0.07, 0.2067]]}}, "values": {"volume_Å3_per_atom": 10.11, "density_g_per_cm3": 3.83, "formation_energy_eV_per_atom": -3.292, "band_gap_eV": 4.79, "least_direct_gap_eV": 5.1, "magnetic_order": "none"}, "measured": ["Measured at an unlisted temperature: a = 6.589 Å and c = 5.806 Å (Bernhard et al., American Mineralogist 83, 625, 1998; COD 9001949). The relaxed volume is 3.8% smaller. In the measured cell, the relaxed fractional coordinates put every atom within 0.02 Å of its measured place."], "notes_on_the_results": {"notes": ["Relaxed ScPO₄: space group I4_1/amd, 12 atoms in the primitive cell, 10.11 Å³ per atom, 3.83 g/cm³", "Neighbours: Sc has 8 O (4 at 2.12 and 4 at 2.23 Å) [distorted ScO₈ triangular dodecahedron]. P has 4 O at 1.53 Å. O has 1 P at 1.53 Å and 2 Sc at 2.12 and 2.23 Å. The shortest Sc–Sc distance is 3.55 Å.", "Formation energy: −3.292 eV per atom, from hcp Sc (space group P6_3/mmc), black P (space group Cmce; measured enthalpies usually start from red P or else from white P, which lies higher) and O₂ molecules.", "Magnetism: no moments survive from a start with parallel spins.", "Band gap (LDA): 4.79 eV, indirect, from Γ to a point near k = (0.43, 0.43, 0). The least direct gap is 5.10 eV, at Γ. Here k is in the reciprocal axes of the conventional cell."]}, "run_times": {"this_calculation": ["LDA single point, 2 runs (12 atoms): 4 s (7×7×7 k-mesh) and 5 s (72 k-points, spin-polarised) on 4 vCPUs (Intel Xeon).", "LDA relaxation (12 atoms, 72 k-points, 7 steps): 5 s on 4 vCPUs (Intel Xeon).", "LDA single point with band energies, 3 runs (12 atoms, 72 k-points): from 3 s (bands at 10 k-points) to 4 s (bands at 38 k-points) on 4 vCPUs (Intel Xeon), summing to 11 s.", "Together these used 1.7 vCPU-minutes."]}}